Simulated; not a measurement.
{"material": "amorphous Si₉₅H₅ at 2.219 g/cm³", "family": "covalent amorphous films", "design": {"base": "Si", "second": "H", "second_percent": 5, "third": null, "third_percent": 0, "fourth": null, "fourth_percent": 0, "packing": 96}, "nominal_atomic_percent": {"H": 5.0, "Si": 95.0}, "method": "One cell of this glass, which learned potentials quenched from the melt and DFT then relaxed. One cell's values scatter about the glass's. Springs hindered gas molecules from forming while it was hot, and where there is Si they also hinder any O from bonding to C or H. The density is an input. So fast a quench leaves far more dangling bonds than a real film has, and the composition may really crystallise or unmix. VASP then calculated the cells in r²SCAN+rVV10 at one k-point, without spin. A cell counts as relaxed if no force is over 0.15 eV/Å. A learned potential proposes how the ions follow a strain or a field, and directions in which it slides are pinned. That can leave one cell's modulus a fifth too high. The moduli are Voigt's averages, an upper bound. Neighbours are counted within 0.4 Å of the sum of their covalent radii but not across four-membered rings, and their means are over the atoms other than hydrogen. The mean bond length averages each kind of bond's median, and leaves out bonds to hydrogen. The formation energy is from the elements' crystals and molecules, whose runs had their own cutoff and k-meshes, with no correction. The electrons' responses are plain r²SCAN's. The spectrum is of independent electrons on a finer mesh, with the empty bands raised by HSE06's shift. The index is at 633 nm, from ε∞ in a finite field, with that spectrum's dispersion. A defect's absorption can pull a cell's index below √ε∞.", "check_against_measurements": {"summary": "Against measurements on deposited films, at their measured densities, this method's mean error, and its root-mean-square error in a change, were: Young's modulus 15% high and 31% (9 cases, and 4 with no value); index 31% high and 76% (10 cases, and 7 with no value); dielectric constant κ 4% low and 23% (13 cases, and 1 with no value). Over amorphous materials of all sorts, they were 1% high and 2% for 50 bond lengths, and 1% high and 13% for 53 coordination numbers. The index did no better than predicting no change. No formation energy or thermal conductivity was compared.", "properties": {"Young's modulus": {"bar": "missed, with an error in a change of 31%, against a bar of 22% and 143% for predicting no change", "least_change_taken_as_resolved": "37%"}, "dielectric constant κ": {"bar": "missed, with an error in a change of 23%, against a bar of 15% and 40% for predicting no change", "least_change_taken_as_resolved": "27%"}, "mean bond length": {"bar": "missed, with an error in a change of 2.7% among films, against a bar of 2% and 22% for predicting no change", "least_change_taken_as_resolved": "4%"}, "mean coordination number": {"bar": "missed, with an error in a change of 13% (15% among films), against a bar of 10% and 69% for predicting no change", "least_change_taken_as_resolved": "17%"}}, "failed": {"refractive index": "an error in a change of 76%, against a bar of 3.5% and 18% for predicting no change"}}, "atoms_in_the_cell": {"H": 4, "Si": 98}, "density_g_per_cm3": 2.219, "youngs_modulus_gpa": 106.618, "mean_coordination": 3.959, "mean_bond_length_angstrom": 2.365, "formation_energy_ev_per_atom": 0.264, "pressure_gpa": -1.024, "bulk_modulus_gpa": 71.247, "shear_modulus_gpa": 42.627, "hse06_gap_between_levels_at_gamma_ev": 0.309, "failures": ["It gave no response to a field. Its gap in r²SCAN is under 0.25 eV, which is too narrow for a finite field."], "structure_from_the_learned_potential": {"cubic_cell_side_angstrom": 12.729, "positions_angstrom": {"H": [[6.307, 7.848, 2.112], [10.259, 11.318, 3.954], [8.398, 6.375, 1.456], [7.22, 8.382, 12.634]], "Si": [[1.749, 3.582, 8.983], [5.326, 5.56, 4.27], [6.217, 3.457, 3.644], [0.027, 4.775, 7.903], [5.368, 1.583, 10.769], [8.744, 1.279, 5.492], [7.102, 10.742, 1.716], [0.016, 9.475, 11.796], [1.235, 1.075, 11.68], [0.775, 0.168, 2.116], [2.738, 1.597, 2.24], [2.408, 6.83, 5.789], [0.488, 5.576, 5.777], [4.278, 2.002, 4.146], [9.44, 1.72, 7.693], [10.407, 9.514, 12.096], [2.5, 7.404, 9.452], [12.201, 12.125, 5.817], [4.552, 6.491, 0.358], [8.483, 5.89, 0.039], [9.426, 7.523, 11.395], [6.477, 2.369, 1.537], [10.343, 8.532, 5.05], [1.117, 5.202, 12.1], [11.698, 2.864, 5.033], [1.007, 11.463, 4.095], [10.288, 4.435, 3.981], [12.209, 6.861, 9.008], [8.213, 3.518, 4.895], [11.115, 3.689, 1.869], [5.547, 9.191, 6.924], [5.124, 12.588, 4.23], [6.871, 10.352, 10.452], [3.097, 10.383, 1.126], [5.813, 0.405, 7.774], [8.357, 6.638, 7.885], [4.192, 8.781, 12.559], [11.47, 6.51, 4.526], [9.378, 10.628, 8.168], [6.356, 9.606, 12.577], [3.599, 12.349, 8.046], [9.012, 9.573, 10.238], [7.585, 4.674, 6.895], [6.515, 6.405, 9.455], [3.773, 5.728, 2.515], [2.105, 3.947, 2.43], [10.813, 0.792, 4.444], [5.808, 8.638, 9.194], [5.232, 4.866, 8.109], [2.99, 11.201, 10.014], [0.814, 10.699, 0.947], [9.642, 3.811, 12.726], [9.938, 0.23, 0.563], [1.144, 3.658, 4.592], [9.527, 4.187, 10.073], [9.152, 0.007, 9.267], [0.659, 10.58, 9.846], [2.969, 2.927, 5.834], [0.277, 5.14, 1.517], [2.285, 1.621, 7.67], [10.613, 0.502, 11.015], [6.856, 12.63, 9.827], [8.295, 8.185, 6.057], [3.364, 5.19, 9.564], [11.044, 2.809, 10.999], [0.231, 7.225, 2.82], [9.415, 10.687, 1.197], [6.927, 12.476, 5.764], [0.595, 3.222, 11.002], [3.97, 5.08, 6.133], [6.261, 7.74, 5.04], [2.486, 7.39, 3.509], [8.3, 1.924, 0.213], [5.732, 2.596, 8.703], [5.932, 0.054, 2.012], [6.061, 8.994, 3.048], [11.383, 1.244, 2.153], [12.704, 9.643, 2.817], [3.724, 9.352, 3.095], [3.506, 10.359, 6.768], [7.569, 10.373, 6.655], [3.3, 11.049, 4.578], [3.444, 0.335, 11.416], [5.373, 3.356, 12.338], [10.449, 10.031, 3.205], [3.454, 4.844, 11.893], [6.383, 5.516, 11.828], [12.661, 0.05, 9.967], [7.985, 3.214, 8.649], [3.856, 9.033, 10.306], [11.5, 2.807, 7.367], [10.026, 6.377, 9.494], [0.685, 7.247, 10.966], [3.898, 12.627, 0.933], [12.729, 9.054, 8.072], [11.193, 10.122, 6.68], [2.135, 8.514, 7.358], [0.076, 0.869, 7.679]]}}, "structure_relaxed_by_dft": {"cubic_cell_side_angstrom": 12.729, "positions_angstrom": {"H": [[6.303, 7.826, 2.091], [10.25, 11.367, 3.974], [8.444, 6.275, 1.412], [7.254, 8.354, 12.643]], "Si": [[1.782, 3.578, 9.004], [5.306, 5.558, 4.286], [6.203, 3.464, 3.642], [0.148, 4.859, 7.893], [5.441, 1.571, 10.834], [8.733, 1.278, 5.451], [7.109, 10.728, 1.713], [0.036, 9.477, 11.81], [1.344, 1.163, 11.468], [0.78, 0.145, 2.222], [2.742, 1.597, 2.27], [2.41, 6.87, 5.779], [0.473, 5.633, 5.736], [4.272, 2.013, 4.191], [9.356, 1.695, 7.678], [10.43, 9.424, 12.091], [2.496, 7.388, 9.463], [12.184, 12.166, 5.867], [4.55, 6.487, 0.364], [8.512, 5.789, 12.723], [9.454, 7.413, 11.334], [6.487, 2.373, 1.555], [10.326, 8.558, 5.032], [1.086, 5.237, 12.131], [11.633, 2.931, 5.09], [1.013, 11.458, 4.167], [10.248, 4.46, 3.981], [12.222, 6.927, 8.996], [8.195, 3.519, 4.877], [11.112, 3.664, 1.914], [5.546, 9.196, 6.929], [5.124, 12.594, 4.263], [6.906, 10.308, 10.436], [3.121, 10.387, 1.129], [5.798, 0.414, 7.814], [8.321, 6.656, 7.834], [4.207, 8.78, 12.554], [11.429, 6.538, 4.524], [9.395, 10.629, 8.205], [6.383, 9.577, 12.569], [3.587, 12.353, 8.073], [9.047, 9.5, 10.232], [7.533, 4.703, 6.823], [6.496, 6.382, 9.468], [3.773, 5.718, 2.514], [2.089, 3.954, 2.453], [10.823, 0.825, 4.488], [5.804, 8.613, 9.191], [5.233, 4.855, 8.074], [2.986, 11.184, 10.026], [0.838, 10.699, 0.974], [9.672, 3.731, 0.068], [9.921, 0.227, 0.605], [1.11, 3.672, 4.613], [9.919, 4.012, 9.355], [9.164, 0.006, 9.298], [0.66, 10.584, 9.85], [2.931, 2.944, 5.86], [0.252, 5.131, 1.545], [2.261, 1.624, 7.693], [10.621, 0.525, 11.05], [6.861, 12.597, 9.838], [8.275, 8.214, 6.029], [3.39, 5.186, 9.597], [10.959, 2.857, 11.029], [0.203, 7.23, 2.819], [9.431, 10.658, 1.186], [6.921, 12.476, 5.807], [0.523, 3.284, 11.022], [3.936, 5.101, 6.145], [6.234, 7.748, 5.034], [2.474, 7.393, 3.487], [8.243, 1.883, 0.131], [5.673, 2.594, 8.751], [5.95, 0.054, 2.048], [6.055, 8.979, 3.026], [11.392, 1.227, 2.199], [12.716, 9.659, 2.855], [3.727, 9.357, 3.091], [3.508, 10.368, 6.798], [7.572, 10.371, 6.698], [3.314, 11.043, 4.604], [3.51, 0.283, 11.441], [5.324, 3.358, 12.378], [10.46, 10.083, 3.217], [3.408, 4.848, 11.929], [6.376, 5.504, 11.847], [12.637, 0.041, 9.961], [7.909, 3.239, 8.578], [3.857, 9.021, 10.303], [11.455, 2.898, 7.448], [10.047, 6.355, 9.336], [0.678, 7.269, 10.975], [3.918, 12.625, 0.973], [0.006, 9.093, 8.051], [11.176, 10.145, 6.68], [2.134, 8.528, 7.376], [0.023, 0.914, 7.722]]}}, "run_times": ["melt and quenches on learned NEPs in LAMMPS, and an anneal on PET-MAD-S 1.6, 6 runs (101 to 106 atoms): 5,113 to 5,543 s each on 4 vCPUs (AMD EPYC).", "r²SCAN+rVV10 relaxation in VASP, 6 runs (101 to 106 atoms): 235 to 484 s each on 16 vCPUs (AMD EPYC).", "r²SCAN response to a field in VASP, 3 runs (101 to 106 atoms): 1,505 to 1,622 s each on 16 vCPUs (AMD EPYC).", "r²SCAN+rVV10 force constants in VASP, 3 runs (101 to 106 atoms): 418 to 585 s each on 16 vCPUs (AMD EPYC).", "r²SCAN+rVV10 elastic constants in VASP, 6 runs (101 to 106 atoms): 515 to 1,047 s each on 16 vCPUs (AMD EPYC).", "HSE06 levels in VASP, 4 runs (101 to 106 atoms): 76 to 263 s each on 16 vCPUs (AMD EPYC, Intel Xeon).", "r²SCAN optical spectrum in VASP, 4 runs (101 to 106 atoms): 217 to 575 s each on 16 vCPUs (AMD EPYC, Intel Xeon).", "r²SCAN response to a field in VASP, with no result: 60 s on 16 vCPUs (AMD EPYC)."]}